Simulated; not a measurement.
{"formula": "LaRh6Sb4", "space_group": "P-6m2", "property": "electric field gradients and quadrupole couplings", "method": {"name": "r²SCAN", "program": "dft", "known_error": "In our tests on 74 crystals, 83 quadrupole couplings of various elements lay typically 10% from the measured ones, and within 25% four times in five, though small ones can be far off."}, "notes": ["The gradients are for atoms at rest. Vzz is the tensor's principal value of largest size. A coupling is the size of eQVzz/h, for the isotope's tabulated quadrupole moment Q (Stone, IAEA, INDC(NDS)-0833, 2021). A site's number counts its element's sites in the structure's order.", "Spin–orbit coupling is left out, which can move the gradients at and beside Sb. In our tests it moved some heavy elements' by next to nothing, and Bi's in Bi₂Se₃ by over half."], "caution": "Some of these results are doubtful; see the notes after them.", "values": {"sites": {"La": {"Vzz_1e21_V_per_m2": -5.64, "asymmetry": 0.0, "isotope": "139La", "quadrupole_coupling_size_MHz": 28.1, "highest_NQR_line_MHz": 6.02}, "Rh1": {"Vzz_1e21_V_per_m2": 0.77, "asymmetry": 0.27}, "Rh2": {"Vzz_1e21_V_per_m2": -2.6, "asymmetry": 0.78}, "Sb1": {"Vzz_1e21_V_per_m2": -3.47, "asymmetry": 0.0, "Vzz_axis": "along c", "isotope": "121Sb", "quadrupole_coupling_size_MHz": 45.5, "highest_NQR_line_MHz": 13.7}, "Sb2": {"Vzz_1e21_V_per_m2": 10.3, "asymmetry": 0.72, "Vzz_axis": "at right angles to c", "isotope": "121Sb", "quadrupole_coupling_size_MHz": 135, "highest_NQR_line_MHz": 37.3}}}, "structure": {"cell": {"a": 7.576, "c": 4.083}, "sites": [["La", "1a", 0, 0, 0], ["Rh", "3j", 0.5349, 0.4651, 0], ["Rh", "3k", 0.2016, 0.7984, 0.5], ["Sb", "1c", "1/3", "2/3", 0], ["Sb", "3k", 0.8074, 0.1926, 0.5]], "relaxed_in": "r²SCAN", "starting_structure": "a calculated one from the Open Quantum Materials Database"}, "ground_state": {"method": "r²SCAN", "program": "dft", "energy_above_hull_meV_per_atom": 0, "magnetic_order": "none"}, "notes_on_the_results": {"notes": ["By Löwdin's projections, Sb1's p orbital along the axis of Vzz holds 1.12 electrons, and the two across it 1.08 each on average; Sb2's p orbital along the axis of Vzz holds 1.03 electrons, and the two across it 1.14 each on average. These counts move charge from anions to cations, so they compare only between sites with like neighbours, and to about 0.03 electron. In our tests an imbalance of under 0.2 electron followed the gradient poorly.", "At La, Rh1 and Rh2, a coarser mesh of k-points may change the gradient by up to a quarter, or by 0.04 × 10²¹ V/m² where it is small."]}, "run_times": {"this_property": ["r²SCAN single point with electric field gradients (11 atoms, 1,296 k-points): 17 s on 16 vCPUs (AMD EPYC).", "r²SCAN single point with electric field gradients (11 atoms, 588 k-points): 43 s on 4 vCPUs (AMD EPYC).", "r²SCAN single point (11 atoms, 588 k-points): 40 s on 4 vCPUs (AMD EPYC).", "Together these used 10 vCPU-minutes."]}}